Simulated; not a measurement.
{"formula": "Ca3Ag4Si2", "space_group": "C2/m", "property": "Bader charges", "method": {"name": "r²SCAN, with Bader's analysis of the density", "program": "our DFT code", "known_error": "In our tests on over 100 crystals, our DFT code's and VASP's mean charges of an element differed by 0.01 e in the median, and by about 0.3 e at most, in perchlorates, where our DFT code's match a calculation with all the electrons."}, "notes": ["Sites are numbered by element in the order of the structure's list, and are given only where an element's atoms differ by 0.05 e or more.", "A Bader charge is not an oxidation state: in a salt it's usually smaller, and in an alloy it also counts how the atoms share the space.", "Our own script averages the atoms' charges, and gives any maximum of the density on a bond between two like atoms of a non-metal or metalloid to those atoms.", "Electrons between the atoms, as in an electride, count as an atom's unless the density has a maximum there."], "values": {"mean_charges_e": {"Ca": 1.43, "Ag": -0.72, "Si": -0.7}, "charges_of_unlike_sites_e": {"Ag1": -0.75, "Ag2": -0.69}, "mean_basin_volumes_Å3": {"Ca": 14.3, "Ag": 26.9, "Si": 26.3}}, "structure": {"cell": {"a": 10.951, "b": 4.493, "c": 8.67, "beta": 107.79}, "sites": [["Ca", "2a", 0, 0, 0], ["Ca", "4i", 0.3296, 0, 0.3405], ["Ag", "4i", 0.0557, 0, 0.3756], ["Ag", "4i", 0.2929, 0, 0.9387], ["Si", "4i", 0.4052, 0, 0.723]], "relaxed_in": "r²SCAN", "starting_structure": "a calculated one from the Alexandria database"}, "ground_state": {"method": "r²SCAN", "program": "our DFT code", "energy_above_hull_meV_per_atom": 74, "magnetic_order": "none"}, "run_times": {"this_property": ["Our DFT code, r²SCAN single point with Bader charges (9 atoms, 480 k-points): 25 s on 16 vCPUs (Intel Xeon)."]}}